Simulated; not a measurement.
{"formula": "Ag5(PO4)Se", "space_group": "P4/nmm", "property": "infrared spectrum", "method": {"name": "r²SCAN, from the harmonic vibrations at Γ and the Born charges", "program": "dft", "known_error": "In our tests of r²SCAN on 200 measured infrared and Raman lines of 41 crystals, half of the frequencies were within 1.6% and nine in ten within 7%, soft ones worst, but no intensity was compared with a measurement."}, "notes": ["By symmetry, the optical modes are 6A1g + 4B1g + 3B2g + 9Eg, seen in Raman spectra alone; 6A2u + 8Eu, seen in infrared spectra alone; and 2A1u + 2A2g + 3B1u + 3B2u, seen in neither.", "Only a few kinds of bond are examined in naming a mode's motion, so it may also stretch others.", "The lines are at their harmonic, transverse frequencies. Stability away from Γ wasn't calculated. Intensities are areas, averaged over directions and for a mole of the formula as it's written. A relative one has the largest as 100, and is null where symmetry forbids the line. Brackets give the direction of the field that is absorbed. Only the main shares of the kinetic energy are given.", "The remaining notes are on the crystal's structure and ground state.", "r²SCAN puts Cu's and Ag's filled d levels too high, so such a compound's gap is typically 0.8 to 1.5 eV too narrow, and can close."], "values": {"infrared_active_lines": 14, "strongest_line_cm-1": 970, "its_intensity_km_per_mol": 2049, "total_intensity_km_per_mol": 5026, "highest_polar_longitudinal_frequency_cm-1": 1029, "lines": [{"frequency_cm-1": 33, "symmetry": "A2g", "relative_intensity": null, "raman_active": false, "kinetic_energy": "Ag 99%"}, {"frequency_cm-1": 37, "symmetry": "A1u", "relative_intensity": null, "raman_active": false, "kinetic_energy": "Ag 100%"}, {"frequency_cm-1": 48, "symmetry": "B1g", "relative_intensity": null, "raman_active": true, "kinetic_energy": "Ag 83%"}, {"frequency_cm-1": 50, "symmetry": "Eg", "relative_intensity": null, "raman_active": true, "kinetic_energy": "Ag 97%"}, {"frequency_cm-1": 52, "symmetry": "Eu (⊥ c)", "relative_intensity": 3, "raman_active": false, "kinetic_energy": "Ag 75%, Se 23%"}, {"frequency_cm-1": 55, "symmetry": "B1u", "relative_intensity": null, "raman_active": false, "kinetic_energy": "Ag 100%"}, {"frequency_cm-1": 60, "symmetry": "Eu (⊥ c)", "relative_intensity": 2, "raman_active": false, "kinetic_energy": "Ag 94%"}, {"frequency_cm-1": 66, "symmetry": "Eg", "relative_intensity": null, "raman_active": true, "kinetic_energy": "Ag 79%"}, {"frequency_cm-1": 72, "symmetry": "A1g", "relative_intensity": null, "raman_active": true, "kinetic_energy": "Ag 90%"}, {"frequency_cm-1": 76, "symmetry": "B2g", "relative_intensity": null, "raman_active": true, "kinetic_energy": "Ag 100%"}, {"frequency_cm-1": 79, "symmetry": "A2u (∥ c)", "relative_intensity": 2, "raman_active": false, "kinetic_energy": "Ag 67%, Se 27%"}, {"frequency_cm-1": 81, "symmetry": "Eg", "relative_intensity": null, "raman_active": true, "kinetic_energy": "Ag 81%, Se 15%"}, {"frequency_cm-1": 90, "symmetry": "Eu (⊥ c)", "relative_intensity": 0, "raman_active": false, "kinetic_energy": "Ag 76%, Se 17%"}, {"frequency_cm-1": 93, "symmetry": "B2u", "relative_intensity": null, "raman_active": false, "kinetic_energy": "Ag 100%"}, {"frequency_cm-1": 97, "symmetry": "Eg", "relative_intensity": null, "raman_active": true, "kinetic_energy": "Ag 89%"}, {"frequency_cm-1": 99, "symmetry": "B1u", "relative_intensity": null, "raman_active": false, "kinetic_energy": "Ag 93%"}, {"frequency_cm-1": 107, "symmetry": "A1g", "relative_intensity": null, "raman_active": true, "kinetic_energy": "Ag 59%, Se 41%"}, {"frequency_cm-1": 110, "symmetry": "A2u (∥ c)", "relative_intensity": 0, "raman_active": false, "kinetic_energy": "Ag 100%"}, {"frequency_cm-1": 115, "symmetry": "A1g", "relative_intensity": null, "raman_active": true, "kinetic_energy": "Ag 99%"}, {"frequency_cm-1": 125, "symmetry": "B2g", "relative_intensity": null, "raman_active": true, "kinetic_energy": "Ag 99%"}, {"frequency_cm-1": 162, "symmetry": "B1g", "relative_intensity": null, "raman_active": true, "kinetic_energy": "O 58%, P 25%, Ag 17%", "motion": "shifts PO₄ groups"}, {"frequency_cm-1": 163, "symmetry": "Eu (⊥ c)", "relative_intensity": 3, "raman_active": false, "kinetic_energy": "Ag 56%, Se 43%"}, {"frequency_cm-1": 172, "symmetry": "Eg", "relative_intensity": null, "raman_active": true, "kinetic_energy": "Se 68%, Ag 25%"}, {"frequency_cm-1": 180, "symmetry": "Eu (⊥ c)", "relative_intensity": 28, "raman_active": false, "kinetic_energy": "O 53%, P 26%, Ag 20%", "motion": "shifts PO₄ groups"}, {"frequency_cm-1": 184, "symmetry": "A2u (∥ c)", "relative_intensity": 0, "raman_active": false, "kinetic_energy": "Se 62%, Ag 24%"}, {"frequency_cm-1": 190, "symmetry": "A2g", "relative_intensity": null, "raman_active": false, "kinetic_energy": "O 99%", "motion": "turns PO₄ groups"}, {"frequency_cm-1": 195, "symmetry": "A1g", "relative_intensity": null, "raman_active": true, "kinetic_energy": "Ag 52%, Se 48%"}, {"frequency_cm-1": 203, "symmetry": "Eg", "relative_intensity": null, "raman_active": true, "kinetic_energy": "O 73%", "motion": "stretches Ag–O"}, {"frequency_cm-1": 216, "symmetry": "A2u (∥ c)", "relative_intensity": 14, "raman_active": false, "kinetic_energy": "O 44%, Ag 34%, P 22%", "motion": "shifts PO₄ groups"}, {"frequency_cm-1": 222, "symmetry": "Eu (⊥ c)", "relative_intensity": 0, "raman_active": false, "kinetic_energy": "O 96%", "motion": "turns PO₄ groups"}, {"frequency_cm-1": 240, "symmetry": "Eg", "relative_intensity": null, "raman_active": true, "kinetic_energy": "O 65%, Ag 18%, P 17%", "motion": "stretches Ag–O"}, {"frequency_cm-1": 292, "symmetry": "B1u", "relative_intensity": null, "raman_active": false, "kinetic_energy": "O 92%", "motion": "turns PO₄ groups"}, {"frequency_cm-1": 412, "symmetry": "B2u", "relative_intensity": null, "raman_active": false, "kinetic_energy": "O 100%", "motion": "bends PO₄ groups"}, {"frequency_cm-1": 430, "symmetry": "A1u", "relative_intensity": null, "raman_active": false, "kinetic_energy": "O 100%", "motion": "bends PO₄ groups"}, {"frequency_cm-1": 442, "symmetry": "A1g", "relative_intensity": null, "raman_active": true, "kinetic_energy": "O 99%", "motion": "bends PO₄ groups"}, {"frequency_cm-1": 471, "symmetry": "B2g", "relative_intensity": null, "raman_active": true, "kinetic_energy": "O 99%", "motion": "bends PO₄ groups"}, {"frequency_cm-1": 527, "symmetry": "B1g", "relative_intensity": null, "raman_active": true, "kinetic_energy": "O 75%, P 25%", "motion": "bends PO₄ groups"}, {"frequency_cm-1": 541, "symmetry": "Eu (⊥ c)", "relative_intensity": 26, "raman_active": false, "kinetic_energy": "O 75%, P 24%", "motion": "bends PO₄ groups"}, {"frequency_cm-1": 542, "symmetry": "A2u (∥ c)", "relative_intensity": 13, "raman_active": false, "kinetic_energy": "O 76%, P 24%", "motion": "bends PO₄ groups"}, {"frequency_cm-1": 548, "symmetry": "Eg", "relative_intensity": null, "raman_active": true, "kinetic_energy": "O 80%, P 20%", "motion": "bends PO₄ groups"}, {"frequency_cm-1": 903, "symmetry": "B2u", "relative_intensity": null, "raman_active": false, "kinetic_energy": "O 100%", "motion": "stretches P–O symmetrically"}, {"frequency_cm-1": 911, "symmetry": "A1g", "relative_intensity": null, "raman_active": true, "kinetic_energy": "O 100%", "motion": "stretches P–O symmetrically"}, {"frequency_cm-1": 951, "symmetry": "B1g", "relative_intensity": null, "raman_active": true, "kinetic_energy": "O 57%, P 43%", "motion": "stretches P–O antisymmetrically"}, {"frequency_cm-1": 970, "symmetry": "Eu (⊥ c)", "relative_intensity": 100, "raman_active": false, "kinetic_energy": "O 57%, P 43%", "motion": "stretches P–O antisymmetrically"}, {"frequency_cm-1": 974, "symmetry": "Eg", "relative_intensity": null, "raman_active": true, "kinetic_energy": "O 57%, P 43%", "motion": "stretches P–O antisymmetrically"}, {"frequency_cm-1": 1000, "symmetry": "A2u (∥ c)", "relative_intensity": 51, "raman_active": false, "kinetic_energy": "O 58%, P 42%", "motion": "stretches P–O antisymmetrically"}]}, "structure": {"origin_choice": 2, "cell": {"a": 6.872, "c": 7.29}, "sites": [["Ag", "2c", 0.25, 0.25, 0.0308], ["Ag", "8j", 0.032, 0.032, 0.3053], ["P", "2a", 0.75, 0.25, 0], ["O", "8i", 0.25, 0.5656, 0.8775], ["Se", "2c", 0.25, 0.25, 0.5082]], "relaxed_in": "r²SCAN", "starting_structure": "a calculated one from the Materials Project"}, "ground_state": {"method": "r²SCAN", "program": "dft", "energy_above_hull_meV_per_atom": 0, "magnetic_order": "none"}, "notes_on_the_results": {"notes": ["The Born charges, as means over directions and each element's atoms, are 1.30 for Ag, 3.56 for P, −2.12 for O and −1.58 for Se. A line's dipole needn't follow from the mean Born charges, since their principal values run from 0.97 to 1.69 for Ag, from −2.87 to −1.67 for O and from −1.90 to −0.95 for Se."]}, "run_times": {"this_property": ["r²SCAN DFPT Γ-point phonons, permittivity and Born charges with their ground state (22 atoms, 5×5×5 k-mesh, 8×8×8 k-mesh for the density and further k-points of its own for the field's response): 18 s on one H100 GPU."]}}